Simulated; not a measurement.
{"property": "XPS core-level shifts at a defect", "host": "silicon", "formula": "Si", "space_group": "Fd-3m", "defect": "Sb on a site of Si next to an interstitial F", "symbol": "Sb_Si–F_i(0)", "charge": 0, "series": ["Core-level shifts of F in silicon", "Core-level shifts of Sb in silicon", "Core-level shifts of the host's atoms around a guest on a site of Si next to an interstitial F in silicon"], "method": "Every value is calculated by DFT, and not measured, in the plane-wave PAW program VASP 6.6.1. The cell has 216 sites, on a lattice from r²SCAN in our DFT code, with one mean-value k-point, a cutoff of 410 eV and the PAW files F, Sb_d_GW and Si_GW. The start is the lowest state of this charge in an earlier search of many sites, shapes and spins, in r²SCAN and HSE06. Its relaxation is in the meta-GGA r²SCAN, as a closed shell. That state's bonds, charges and core levels are used to choose at most three atoms, within 5.5 Å of the defect. On that structure, r²SCAN, the screened hybrid HSE06 and the GGA PBEsol give each one's binding energy as the difference of two total energies (ΔSCF), without and with a whole core hole. Its electron leaves the cell, the valence electrons relax, and the atoms and the other core electrons are held. The hole has no spin, and there is no spin–orbit coupling. Such an energy holds a constant of the PAW file, so only its shift is given, from a reference in the same supercell. Our own code aligns each cell with the perfect one by its far atoms' core levels, and takes out the potential of a charged defect's images, as Kumagai and Oba's point charges (Phys. Rev. B 89, 195205) in the crystal's calculated static permittivity. The warm-ups start from neutral atoms' density, which in a charged cell draws a harmless warning from VASP's mixer (BRMIX).", "definitions": "A positive shift is to a higher binding energy. It's that between two peaks of one sample, with one Fermi level, in the limit of few defects. A defect that moves the Fermi level also moves all the peaks together, which isn't counted. A charged defect's own potential is counted, with no screening by free carriers or by a nearby defect of the other sign. The initial-state part is from the Kohn–Sham core level in the ground state, and the screening part is the rest, which is negative where the electrons screen the hole better than at the reference. The final state is the one that an SCF with a closed shell reached, and there are no satellites, widths or intensities. Few atoms lie beside a dilute defect, so a shift doesn't show that its peak could be seen. A small v is a vacancy.", "lab_check": "This method missed its lab check, whose mark was a mean miss of 25%. On 36 shifts of a host's atom with one or two known bonds changed, r²SCAN's mean miss was 0.63 eV, or 56% of the measured shifts' mean size (59% in HSE06 and 52% in PBEsol). Of the 34 that were measured at 0.3 eV or more, it gave 33 the right sign and 1 almost no shift, but it gave the smaller shift of Si–H in silicon the wrong sign. All are lines of O, C, Si, Ge or As, so no metal's line was checked, and none was measured at a lone defect in a bulk crystal. They are of the same bond at a surface, at an interface or in a film, where its strain, screening and charge differ. Our shift was too large in 13 of the 14 where our defect was charged (mostly O–H), and too small in 15 of the 22 where it was neutral. On 6 shifts between two forms of a guest, mostly in heavily doped or implanted samples, r²SCAN's mean miss was 2.55 eV (89%), with every sign right. Most of that miss is from two shifts in SiO₂ between forms of opposite charge, which it made about 2.5 times too large.", "known_error": "In our tests in r²SCAN, a cell about twice as large moved 35 shifts at 16 charged defects by a mean 0.02 eV (1.5% of their mean size) and at most 0.08, and 12 shifts at 6 neutral ones by a mean 0.04 eV (6%) and at most 0.15, at a deep defect in silicon. A cutoff of 600 eV with harder PAW files for the light elements moved 20 shifts by a mean 0.01 eV (0.7%). Like atoms' core levels in the perfect cells differ by up to 0.04 eV, and mostly by under 0.01, so a shift of under 0.1 eV means little. Searching 61 defects again, with three times the random moves, found a lower state at 7 of their 183 stable charges (4%).", "notes": ["With one k-point, atoms that should be alike beside a deep defect in silicon can differ in their places and shifts, and the most shifted of them is the one given. ", "In our tests on a few gas molecules, the frozen core of this PAW file for Si made Si 2p shifts about 10% larger than all-electron ΔSCF's in PySCF with bonds to F or Cl, and about 20% with bonds to O."], "lines": [{"line": "F 1s", "atom": "F1", "which": "the defect's own F", "neighbours_in_r²SCAN": "1 Si at 1.76 Å", "against": "the line of F_i(+1) in the same crystal", "shift_eV": {"r²SCAN": -3.55, "HSE06": -3.6, "PBEsol": -3.26}, "agreement_between_methods": "The three methods agree on the sign. They span 0.34 eV, or 10% of their mean size.", "parts_in_r²SCAN_eV": {"initial_state": -3.03, "screening": -0.52}, "alignment_and_images_included_in_r²SCAN_eV": -0.2, "reference_sites_in_r²SCAN": [{"neighbours": "2 Si at 1.75 Å"}]}, {"line": "Sb 3d", "atom": "Sb2", "which": "the defect's own Sb", "neighbours_in_r²SCAN": "4 Si at 2.56 to 2.71 Å", "against": "the line of Sb_Si(+1) in the same crystal", "shift_eV": {"r²SCAN": -0.68, "HSE06": -0.69, "PBEsol": -0.63}, "agreement_between_methods": "The three methods agree on the sign. They span 0.06 eV, or 9% of their mean size.", "parts_in_r²SCAN_eV": {"initial_state": -0.68, "screening": 0.0}, "alignment_and_images_included_in_r²SCAN_eV": -0.2, "reference_sites_in_r²SCAN": [{"neighbours": "4 Si at 2.56 Å"}]}, {"line": "Si 2p", "atom": "Si3", "which": "the Si whose bonds the defect changes most, or one of several such, which is on or near a site of its own, 1.8 Å from the nearest part of the defect", "neighbours_in_r²SCAN": "1 F at 1.76 Å, 3 Si at 2.36 Å and 1 Sb at 2.71 Å", "against": "the line of Si in the perfect crystal", "shift_eV": {"r²SCAN": 0.57, "HSE06": 0.59, "PBEsol": 0.51}, "agreement_between_methods": "The three methods agree on the sign. They span 0.08 eV, or 14% of their mean size.", "parts_in_r²SCAN_eV": {"initial_state": 0.48, "screening": 0.09}, "alignment_and_images_included_in_r²SCAN_eV": 0.04, "reference_sites_in_r²SCAN": [{"neighbours": "4 Si at 2.36 Å"}]}], "structure_in_r²SCAN": {"shape": "One F lies between the sites, with 1 Si at 1.76 Å. One Sb lies on a 4-fold site of Si, with 4 Si at 2.56 to 2.71 Å. Those two atoms are 4.46 Å apart.", "largest_force_eV_per_Å": 0.01, "triplet_above_the_closed_shell_at_this_structure_and_k_point_eV": 1.09, "nearest_and_most_shifted_atoms": {"columns": "atom, x, y and z (Å from the defect's middle), and initial-state shift (eV; F 1s, Sb 3d and Si 2p) from its own site in the perfect crystal, or for one of the defect's own atoms from its reference", "rows": ["F1 -1.288 -1.289 1.289 -3.03", "Sb2 1.288 1.289 -1.289 -0.68", "Si3 -0.273 -0.273 0.274 +0.48", "Si4 0.035 -2.759 2.759 -0.09", "Si5 -2.759 -2.759 -0.035 -0.09", "Si6 -2.759 0.035 2.759 -0.09", "Si7 -0.073 2.822 -2.821 +0.29", "Si8 2.821 2.821 0.073 +0.29", "Si9 2.821 -0.073 -2.821 +0.29", "Si10 1.457 -1.406 1.406 -0.21", "Si11 -1.407 -1.406 -1.457 -0.21", "Si12 -1.407 1.457 1.407 -0.21", "Si13 -1.354 -4.100 1.354 -0.11", "Si14 -1.354 -1.354 4.100 -0.11", "Si15 -4.100 -1.354 1.354 -0.11", "Si16 -1.379 4.128 -1.371 +0.06", "Si17 1.381 -4.108 4.108 -0.19"]}, "references": {"F_i(+1)": "One F lies between the sites, with 2 Si at 1.75 Å. Of the host's other atoms, these have drawn apart: Si–Si from 2.36 to 3.50 Å.", "Sb_Si(+1)": "One Sb lies on a 4-fold site of Si, with 4 Si at 2.56 Å."}, "primitive_cell_Å": ["0.0000 2.7221 -2.7221", "-2.7221 -2.7221 0.0000", "0.0000 2.7221 2.7221"], "supercell_matrix": [[-3, -6, -3], [-3, 0, 3], [-3, 0, -3]], "nearest_image_Å": 16.3}, "run_times": ["r²SCAN relaxation in VASP, with core levels and a triplet's single point, 3 runs (216 to 217 atoms): 1,503 to 2,206 s each on 16 vCPUs (AMD EPYC).", "r²SCAN relaxation of the perfect cell in VASP, with core levels and Bader charges (216 atoms): 645 s on 16 vCPUs (AMD EPYC).", "r²SCAN single point in VASP, and its Bader charges in critic2 (216 atoms): 600 s on 16 vCPUs (AMD EPYC).", "r²SCAN single points without a core hole and with each, in VASP, from a semilocal warm-up, 4 runs (216 to 217 atoms): 562 to 3,138 s each on 16 vCPUs (AMD EPYC, Intel Xeon).", "HSE06 single point without a core hole, in VASP, from a semilocal warm-up, 4 runs (216 to 217 atoms): 1,399 to 3,181 s each on 16 vCPUs (AMD EPYC).", "HSE06 single point with a core hole, in VASP, from a semilocal warm-up, 6 runs (216 to 217 atoms): 1,426 to 3,601 s each on 16 vCPUs (AMD EPYC).", "PBEsol single points without a core hole and with each, in VASP, from a semilocal warm-up, 4 runs (216 to 217 atoms): 415 to 1,128 s each on 16 vCPUs (AMD EPYC).", "PBEsol single point without a core hole, in VASP, from a semilocal warm-up (216 atoms): 205 s on 16 vCPUs (AMD EPYC)."]}